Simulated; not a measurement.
{"formula": "BaMoO4", "space_group": "I4_1/a", "property": "the optical frequencies, with the atoms that move in each", "method": {"name": "lattice dynamics at Γ, starting from the crystal as relaxed in vdW-DF3-opt2", "program": "VASP 6.6.1", "run_in": "vdW-DF3-opt2", "as_run": ["VASP calculated the vibrations at Γ from displacements in vdW-DF3-opt2, for the relaxed crystal."], "in_general": "The harmonic frequencies at the zone centre of the primitive cell are calculated in the ground state's own method and magnetic order, for a metal or an insulator. They leave out the longitudinal shift, anharmonicity and the rest of the zone, so they can't show that a crystal is stable. Against 15 or more crystals' measurements, r²SCAN's and HSE06's highest frequency was typically 2 or 3% off, more if soft. Our DFT code gives the force constants, or VASP the forces on displaced atoms, from which our own scripts take them. The scripts impose the crystal's symmetry and the acoustic sum rule, and find the modes."}, "notes": ["VASP calculated the vibrations at Γ from displacements in vdW-DF3-opt2, for the relaxed crystal."], "values": {"lowest_optical_vibration_at_Γ_in_cm⁻¹": 77, "highest_vibration_at_Γ_without_the_longitudinal_shift_in_cm⁻¹": 880}, "structure": {"origin_choice": 2, "cell": {"a": 5.593, "c": 12.717}, "sites": [["Ba", "4a", 0, 0.25, 0.125], ["Mo", "4b", 0, 0.25, 0.625], ["O", "16f", 0.1233, 0.0161, 0.7031]], "relaxed_in": "vdW-DF3-opt2", "starting_structure": "a measured one from the Crystallography Open Database"}, "notes_on_the_results": {"notes": ["Optical vibrations at Γ in cm⁻¹, each with the element that has the largest share of its kinetic energy: 77 (54% Mo), 79 (×2, 66% Ba), 98 (×2, 68% O), 113 (×2, 39% Mo), 128 (53% Ba), 136 (75% Ba), 147 (×2, 49% O), 150 (100% O), 196 (×2, 81% O), 199 (100% O), 271 (86% O), 309 (×2, 83% O), 315 (100% O), 317 (100% O), 337 (92% O), 350 (×2, 89% O), 364 (97% O), 368 (100% O), 784 (×2, 78% O), 786 (81% O), 797 (×2, 78% O), 823 (78% O), 878 (100% O), 880 (100% O). In a polar crystal these are the transverse frequencies.", "Each element's frequency in cm⁻¹, if one of its atoms moved in every primitive cell, all in step, with the other atoms held, as a root mean square over sites and directions: Ba 102, Mo 395 and O 488. The root mean square of all the frequencies at Γ, with the three acoustic ones as zero, is 432 cm⁻¹."]}, "run_times": {"this_calculation": ["VASP, vdW-DF3-opt2 forces in one displaced cell for Γ phonons, 10 runs (12 atoms, 4×4×4 k-mesh): 1.8 to 3.6 min each on 16 vCPUs, summing to 26 min."]}}